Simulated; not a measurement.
{"what": "the O 1s and Si 2p XPS lines at a defect", "defect": "interstitial H", "place": "4.0 Å into the amorphous SiO₂ from interface 2, amorphous InGaZnO₄ over amorphous SiO₂", "stack": "amorphous SiO₂ on amorphous InGaZnO₄ (model 2)", "series": ["XPS lines: interstitial H in a stack of amorphous SiO₂ on amorphous InGaZnO₄ (model 2), by its depth at interface 1, amorphous InGaZnO₄ under amorphous SiO₂"], "model": "The clean cell has 245 atoms and is 11.0 × 11.0 Å in the plane. It repeats 14 Å of amorphous InGaZnO₄ and 13 Å of amorphous SiO₂, with no vacuum. The periodic stack has 14 Å of amorphous InGaZnO₄ and 13 Å of amorphous SiO₂, with two abrupt interfaces and no hydrogen. Both glasses were melted and quenched together, with walls to keep their cations from mixing, on the learned potential NEP89, and then annealed on the learned potential PET-MAD, while a restraint kept the layers from polarising along the normal. This one was chosen from 8 that r²SCAN relaxed, by their energies, gaps, built-in fields and odd coordinations. r²SCAN aged it by keeping whichever of 280 local disturbances lowered it, and relaxed its atoms and its period at a fixed area. It is one model of many possible local structures.", "method": "XPS binding energies by ΔSCF in VASP 6.6.1, with plane waves to 420 eV and PAW potentials, in the screened hybrid HSE06, the meta-GGA r²SCAN and the GGA PBEsol, each self-consistent. A binding energy is the total energy with one core electron taken from one atom, less the ground state's, with the atoms held. The valence electrons relax about the hole. The hole is spherical and has no spin, and the other core electrons are frozen, so there are no multiplets, spin–orbit splittings, satellites or widths. The structures were relaxed beforehand in our DFT code's HSE06. The runs have the one k-point (¼, ¼, ¼). The electron leaves the cell, and the hole's periodic images are removed by this study's own solution of Komsa and Pasquarello's model, with the layers' calculated optical permittivities. That leaves a lone hole at its nearest interface, with the thick layer on each side going on for ever, and with any layer of under 8.5 Å between them as it is. No layer has free carriers. The defect has the lowest form that a search found near its site, from starts that were built by rule or proposed by learned potentials. It's named as it was built, and its bonds show what it became. Only a few of the added and near atoms have a hole. Most near ones were picked for a bond to an added atom or for the largest change of their potential in our DFT code, so they aren't typical. Each charge has the spin that a search for lower electronic states found in our DFT code, and keeps it with the hole. Of the charges that stayed at the defect, those given are up to three that HSE06 has lowest as the Fermi level crosses the upper half of the gap of amorphous InGaZnO₄, with the one at its top, and the neutral one of a bare O vacancy. None under −4 was tried, and those over +4 only for some impurities and added protons. The defect's own images are removed by that model too, with static permittivities, and its cell is lined up with the clean stack at the far atoms. The PAW files are Ga_d, H, In_d, O, Si_GW and Zn. VASP's warning from BRMIX comes once, as a charged cell's run starts from neutral atoms' densities, and is harmless there. Where mixing didn't settle, a run went on by direct minimisation, and any error from FEXCP is that first try's.", "known_errors": "Against measurements, this study's HSE06 values (r²SCAN's at metals) were off on average by 0.32 eV (28.4%) in 55 shifts of atoms at interfaces or defects (with the right sign in 50 of the 51 of 0.3 eV or more), 0.33 eV (12.1%) in 16 shifts between layers (with the right sign in 16 of the 16 of 0.3 eV or more) and 0.42 eV (42% of a typical shift of 1 eV) in 38 lines counted from another element's or from a metal's Fermi level. Our marks are 25% with nine right signs in ten for each of the first two groups, and 0.5 eV for the third. By those, the first misses. Without GeO₂'s values, whose miss led us to change Ge's PAW file, the first group was 0.29 eV (26.6%) off, and the first misses. 49 more measured values have no calculated one. A measured peak's assignment to a bonding is itself often inferred, and some were measured on another shell, as Ga's and Ge's 3d. Of the shifts in the first two groups, O's 12 were 0.50 eV (32.1%) off; Si's 36 were 0.20 eV (10.8%) off. As a test of the frozen core, HSE06's shifts between gas molecules were set against all-electron ΔSCF in PySCF: O 1s was, on average over 15 shifts, 0.02 eV (1%) off; Si 2p was, on average over 5 shifts, 0.26 eV (12%) too large. In r²SCAN, a cell of twice the area moved six shifts in three clean stacks by up to 0.04 eV (4% of a shift of 1 eV), and a 4 × 4 mesh of k-points by up to 0.01. A shift between two layers includes this model's interface dipole. Its error can only be judged from the band offsets, which have the functional's own error too. In our DFT code's HSE06 its barrier for holes from amorphous InGaZnO₄ into amorphous SiO₂, as a mean over its interfaces, is 0.48 eV (30%) under one laboratory's measurement. Over this study's defects the size checks average 0.02, 0.03 and 0.07 eV at charges 0, ±1 and ±2 (about 9, 3 and 6% of the initial-state changes), though far-reaching forms have none. At ±3 and ±4, where few have one, the correction for the defect's images averages 0.4 eV (25%). No higher charge has one, so those are the least sure. ", "conventions": "A shift is positive where the binding energy is higher, and counts from a layer's mean line in the clean stack: O 1s from that of the amorphous InGaZnO₄ and Si 2p from that of the amorphous SiO₂. A mean line is that of the layer's regular inner atoms, with their mean initial state and the mean screening of up to three of them. A shift's initial-state part is that of the core's Kohn–Sham level in the ground state, and its final-state part is the rest, which comes from how the hole is screened. Each binding energy is calculated as a difference from the same line in a gas, and put on an absolute scale by the measured O 1s at 539.9 eV in H₂O (as given in Huang, J. Chem. Theory Comput., 20, 7990, 2024) and Si 2p at 107.3 eV in SiH₄ (as given in Ozaki, arXiv:1607.05544, 2016). A shift uses no measured value. The valence edge of amorphous InGaZnO₄ is its bulk's, at the layer's middle in the clean stack, in each functional's own bands, and a crystal's includes spin–orbit coupling. Its distance from this cell's last filled level is our DFT code's, with r²SCAN's for PBEsol. A measurement from the Fermi level is higher by that level's height over the edge. An IAO charge is an atom's charge in our DFT code's intrinsic atomic orbitals, in HSE06, without the hole. Atoms keep their numbers in the clean stack. A depth counts from the plane that divides two layers, which an interface's own atoms can lie on either side of. Interface 1 is amorphous InGaZnO₄ under amorphous SiO₂. Interface 2 is amorphous InGaZnO₄ over amorphous SiO₂. Added atoms follow the last. A change is an atom's binding energy with the defect, less its own in the clean stack. Places in Å count from the defect's centre, with z across the layers. A size check is what a cell of twice the area, relaxed again, would add to a line's initial-state part, going by the potential at that atom in our DFT code's HSE06. The values don't include it.", "mean_lines_of_the_clean_stack": [{"line": "O 1s", "layer": "amorphous InGaZnO₄", "inner_atoms": 46, "of_which_a_hole_counts_in_the_mean": 3, "shift_eV": "the zero", "O 1s binding energy from the valence edge of amorphous InGaZnO₄, eV": {"HSE06": 527.93, "r²SCAN": 528.75, "PBEsol": 529.07}, "standard_deviation_of_their_initial_state_shifts_in_PBEsol_eV": 0.33, "slope_of_the_layer's_initial_state_shifts_along_z_in_PBEsol_eV_per_nm": -0.07, "part of the line that is screening by the other layers, in the continuum model, eV": 0.04}, {"line": "Si 2p", "layer": "amorphous SiO₂", "inner_atoms": 18, "of_which_a_hole_counts_in_the_mean": 3, "shift_eV": "the zero", "Si 2p binding energy from the valence edge of amorphous InGaZnO₄, eV": {"HSE06": 100.71, "r²SCAN": 101.47, "PBEsol": 101.47}, "standard_deviation_of_their_initial_state_shifts_in_PBEsol_eV": 0.28, "slope_of_the_layer's_initial_state_shifts_along_z_in_PBEsol_eV_per_nm": -0.48, "part of the line that is screening by the other layers, in the continuum model, eV": -0.09}, {"line": "O 1s", "layer": "amorphous SiO₂", "inner_atoms": 34, "of_which_a_hole_counts_in_the_mean": 3, "shift_eV": {"HSE06": 1.82, "r²SCAN": 1.83, "PBEsol": 1.73}, "O 1s binding energy from the valence edge of amorphous InGaZnO₄, eV": {"HSE06": 529.75, "r²SCAN": 530.58, "PBEsol": 530.8}, "standard_deviation_of_their_initial_state_shifts_in_PBEsol_eV": 0.21, "slope_of_the_layer's_initial_state_shifts_along_z_in_PBEsol_eV_per_nm": -0.48, "part of the line that is screening by the other layers, in the continuum model, eV": -0.09}], "the_same_atoms_in_the_clean_stack": [{"atom": "O206", "place": "1.9 Å into the amorphous SiO₂ from interface 2", "bonds_angstrom": {"Si175": 1.587, "In22": 2.056}, "bond_angles_degrees": [124], "iao_charge": -0.91, "O 1s shift, eV": {"HSE06": -0.21, "r²SCAN": -0.22, "PBEsol": -0.26}, "parts_of_PBEsol's_shift_eV": {"initial_state": -1.21, "final_state": 0.95}}, {"atom": "Si175", "place": "2.3 Å into the amorphous SiO₂ from interface 2", "bonds_angstrom": {"O206": 1.587, "O196": 1.619, "O93": 1.626, "O198": 1.647}, "iao_charge": 1.78, "Si 2p shift, eV": {"HSE06": -1.03, "r²SCAN": -1.03, "PBEsol": -1.02}, "parts_of_PBEsol's_shift_eV": {"initial_state": -0.76, "final_state": -0.26}}], "with_the_defect": [{"charge": "+1", "net_spin_moment_mu_B": 0, "Fermi levels at which our DFT code's HSE06 has it lowest of the charges that stayed at the defect, in eV over the valence edge of amorphous InGaZnO₄ where that layer comes nearest, in a gap of 2.62 eV": [0.0, 2.62], "place": "2.8 Å into the amorphous SiO₂ from interface 2", "new_bonds_angstrom": {"O206–H246": 0.96}, "atoms_with_a_hole": [{"atom": "O206", "which": "bonded to the added H", "place": "2.0 Å into the amorphous SiO₂ from interface 2", "bonds_angstrom": {"H246": 0.965, "Si175": 1.675, "In22": 2.39}, "bond_angles_degrees": [117, 121, 122], "iao_charge": -0.79, "O 1s shift, eV": {"HSE06": 3.73, "r²SCAN": 3.68, "PBEsol": 3.39}, "parts_of_PBEsol's_shift_eV": {"initial_state": 1.72, "final_state": 1.67}, "change_eV": {"HSE06": 3.95, "r²SCAN": 3.9, "PBEsol": 3.65}, "parts_of_PBEsol's_change_eV": {"initial_state": 2.93, "final_state": 0.72}, "size_check_eV": 0.02}, {"atom": "Si175", "which": "2.3 Å from the defect's centre", "place": "2.5 Å into the amorphous SiO₂ from interface 2", "bonds_angstrom": {"O196": 1.593, "O93": 1.599, "O198": 1.609, "O206": 1.675}, "iao_charge": 1.82, "Si 2p shift, eV": {"HSE06": 0.52, "r²SCAN": 0.48, "PBEsol": 0.4}, "parts_of_PBEsol's_shift_eV": {"initial_state": 0.57, "final_state": -0.17}, "change_eV": {"HSE06": 1.55, "r²SCAN": 1.51, "PBEsol": 1.42}, "parts_of_PBEsol's_change_eV": {"initial_state": 1.33, "final_state": 0.09}, "size_check_eV": 0.03}], "near_atoms_angstrom": {"H246": [0.0, 0.0, 0.0], "O206": [-0.57, -0.27, 0.73], "Si175": [-2.11, -0.79, 0.31], "O229": [-1.01, 0.53, -2.14], "In22": [0.25, -0.41, 2.96], "O196": [-2.09, -2.06, -0.66], "O93": [-3.07, 0.3, -0.36], "O64": [1.51, 2.72, 0.07], "O83": [1.69, 1.32, 2.3], "O117": [-0.79, 3.05, -1.05], "O198": [-2.6, -1.14, 1.81], "Si147": [-1.43, 2.15, -2.23], "Si142": [1.37, 2.8, 1.71], "O112": [1.13, -3.45, 0.36], "O91": [1.14, 1.05, -3.34], "Si167": [-1.52, -0.46, -3.41], "O92": [1.52, -2.25, 2.63]}, "PBEsol's initial-state changes of the near atoms' lines, with no hole, eV": {"O206 1s": 2.93, "Si175 2p": 1.33, "O229 1s": 0.74, "In22 3d": 0.89, "O196 1s": 0.87, "O93 1s": 0.85, "O64 1s": 0.48, "O83 1s": 0.6, "O117 1s": 0.5, "O198 1s": 0.78, "Si147 2p": 0.56, "Si142 2p": 0.41, "O112 1s": 0.46, "O91 1s": 0.43, "Si167 2p": 0.56, "O92 1s": 0.57}}], "agreement_of_the_functionals_on_the_changes": {"margin": 0.1, "all methods": {"on_each_atom's_sign": {"agree": 2, "disagree": 0}, "on_each_pair's_order": {"agree": 1, "disagree": 0}}, "r²SCAN against HSE06": {"on_each_atom's_sign": {"agree": 2, "disagree": 0}, "on_each_pair's_order": {"agree": 1, "disagree": 0}, "mean_difference": -0.045, "mean_absolute_difference_as_percent_of_the_mean_size": 1.6, "mean_absolute_difference_in_changes_between_atoms_as_percent_of_their_mean_size": 0.4}, "PBEsol against HSE06": {"on_each_atom's_sign": {"agree": 2, "disagree": 0}, "on_each_pair's_order": {"agree": 1, "disagree": 0}, "mean_difference": -0.215, "mean_absolute_difference_as_percent_of_the_mean_size": 7.8, "mean_absolute_difference_in_changes_between_atoms_as_percent_of_their_mean_size": 7.1}}, "median minutes for one hole on 32 CPUs, with each functional starting from the last one's orbitals": {"PBEsol": 6.5, "r²SCAN": 6.2, "HSE06": 70.2}, "run_times": ["single points of the ground state in VASP, in PBEsol, then r²SCAN, then HSE06, 2 runs (245 to 246 atoms): 4,567 to 5,887 s each on 32 vCPUs (AMD EPYC, Intel Xeon).", "single points with a core hole in VASP, in PBEsol, then r²SCAN, then HSE06, 13 runs (245 to 246 atoms): 3,062 to 7,615 s each on 32 vCPUs (AMD EPYC, Intel Xeon)."]}